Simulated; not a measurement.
{"formula": "Ti2Ru3As2", "space_group": "R3m", "property": "point defect", "of": {"defect": "P on As's site", "site": ["As", "3a", 0, 0, 0.2523]}, "method": {"name": "r²SCAN supercell at one k-point, searched from several starting structures in PBEsol, corrected for its size, and set against HSE06's band edges", "program": "VASP 6.6.1, with our DFT code for the band edges and the permittivity, and pydefect 0.10.1 for the correction"}, "notes": ["An electron that might trap itself beside it wasn't sought. Only the nearest neighbours are listed, so longer bonds may be left out."], "values": {"host_band_gap_eV": 0.89, "stable_charges": [0], "transition_levels": [], "formation_energy_with_fermi_level_at_valence_band_top_eV": {"0": 0.42}, "formation_energy_with_fermi_level_in_mid_gap_eV": 0.42, "growth_for_these_energies": {"favours_the_defect": "most", "chemical_potentials_from_elements_at_0_K_eV": {"P": -1.66, "As": -0.8}, "in_equilibrium_with": ["the phases into which the crystal would decompose, in its place", "elemental Ru", "solid TiRu from the Materials Project", "solid Ti₅Ru₆As₆ from our own calculations", "solid Ti₃Ru₅P₄ (structure by analogy)"]}}, "structure": {"cell": {"a": 4.211, "c": 20.565}, "sites": [["Ti", "3a", 0, 0, 0], ["Ti", "3a", 0, 0, 0.4889], ["Ru", "3a", 0, 0, 0.1227], ["Ru", "3a", 0, 0, 0.6173], ["Ru", "3a", 0, 0, 0.8719], ["As", "3a", 0, 0, 0.2523], ["As", "3a", 0, 0, 0.7403]], "relaxed_in": "r²SCAN", "starting_structure": "a calculated one from the Open Quantum Materials Database"}, "ground_state": {"method": "r²SCAN", "program": "our DFT code", "energy_above_hull_meV_per_atom": 29, "magnetic_order": "none"}, "notes_on_the_results": {"notes": ["Charges from +2 to −2 were calculated, in a supercell of 77 atoms whose images lie 11.1 Å apart. There, at one mean-value k-point, away from Γ, VASP relaxed 16 defect structures with PBEsol, and then, with r²SCAN, the best at each charge that the defect held. A relaxation stops, often at its first step in the second functional, once it is predicted to gain under 4 meV more in the first or 8 meV in the second, and that gain is counted. One that runs out of steps may have up to 50 meV left. The size correction (after Kumagai and Oba) uses a static permittivity of 49 to 54 by axis. Of two sites it is on the one that is lowest at a charge of 0, by 0.31 eV in PBEsol. Its other charges were started only there, and on another site its levels may differ.", "Aligned by the mean electrostatic potential, HSE06's valence-band top lies 0.17 eV below r²SCAN's, and its conduction-band bottom 0.15 eV above r²SCAN's, whose gap is 0.56 eV with the supercell's settings. Unless it is said below, a deep level stays put while those edges move, so its depth changes by that edge's shift.", "The defect is neutral at every Fermi level, with no level in the gap.", "At a charge of 0, it has 7 Ru at 2.47 to 2.60 Å and 3 Ti at 2.95 Å, where As had 7 Ru at 2.52 to 2.67 Å and 3 Ti at 2.95 Å.", "These energies put the crystal 29 meV per atom above its competing phases of other formulas, which is within the functional's error, so it is taken as level with them, which narrows the chemical potentials' range or fixes them.", "The remaining notes are on the crystal's structure and ground state.", "At its size, the gap in r²SCAN is typically 20 to 40% too narrow, by our tests, and can be under half the real one."], "on_the_method": {"known_error": "This sort of defect wasn't checked systematically, but donors' levels deeper than 0.1 eV were 0.4 eV from measured ones on average, and anion vacancies' 0.6 eV; formation energies were 0.5 eV off for Schottky and Frenkel pairs, nearly all in halides, and a like calculation of neutral oxygen vacancies was 0.8 eV off."}}, "run_times": {"this_property": ["Our DFT code, r²SCAN single point (7 atoms, 108 k-points): 7 s on 4 vCPUs (Intel Xeon).", "Our DFT code, HSE06 single point with band energies (7 atoms, 196 k-points, bands at 2 k-points): 60 s on 16 vCPUs (Intel Xeon).", "Our DFT code, r²SCAN single point with band energies (7 atoms, 196 k-points, bands at 4 k-points): 10 s on 4 vCPUs (Intel Xeon).", "Our DFT code, r²SCAN DFPT Γ-point phonons, permittivity and Born charges with their ground state (7 atoms, 392 k-points, further k-points of its own for the field's response): 32 s on 16 vCPUs (AMD EPYC).", "pydefect, finite-size charge corrections, 12 runs: 2 to 3 s each on 4 vCPUs (AMD EPYC), summing to 29 s.", "Its runs, timed or not, include those on the perfect crystal, and any on an element, but not those behind its hull of competing phases."]}}